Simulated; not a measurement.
{"formula": "Ni3Cu", "space_group": "Pm-3m", "property": "phonon spectrum", "method": {"name": "harmonic phonons by finite displacements in r²SCAN", "program": "The DFT code for the forces and phonopy 4.13 for the interpolation, with our own scripts for the force constants and sums", "known_error": "In our tests on crystals that r²SCAN makes magnetic metals, the highest optical frequency at Γ, without any longitudinal shift, was typically 4% from the measured one and at worst 19% (12 crystals), but it gave a stable ferromagnet (hcp Co) a large imaginary mode in two programs."}, "notes": ["The force constants are from frozen waves at 6 distinct wavevectors, on a superlattice that is at least 12 Å across.", "The electrons are smeared by 0.15 eV, which weakens any anomaly that comes from the Fermi surface.", "The sums over the modes are given whether or not the crystal survives to each temperature, and leave out anharmonicity, thermal expansion, the electrons' part and the spins' part.", "The k-points can move a metal's low modes far: in our tests a denser mesh raised one by half in one metal, and made a large imaginary one real in another.", "The spectrum is that of this magnetic state, and weak moments that the real metal lacks could hide an instability.", "An instability that the Fermi surface causes between the calculated wavevectors could be missed, as could a weak one to a uniform strain.", "The Debye temperature is that of a Debye spectrum with the same mean frequency, and can lie far from the usual one, which rests on the sound waves.", "The dispersion's lines are in the reciprocal axes of the conventional cell, and run from Γ up to the wave that doubles the primitive cell. A point with * is interpolated, which is least sure for the lowest branches, and can make a real mode imaginary.", "The remaining notes are on the crystal's structure and ground state.", "r²SCAN can give a metal moments that are too large, or that the real one lacks, and can choose the wrong order."], "caution": "The crystal's structure or ground state is in some doubt; see the notes after the results.", "structure": {"cell": {"a": 3.497}, "sites": [["Ni", "3c", 0, 0.5, 0.5], ["Cu", "1a", 0, 0, 0]], "relaxed_in": "r²SCAN", "starting_structure": "an ordered model of a disordered alloy, made by putting other elements into a structure from the Materials Project or the Crystallography Open Database and relaxing it with the learned potential PET-OMat"}, "values": {"has_imaginary_modes": false, "highest_frequency_cm-1": 302, "optical_frequencies_at_gamma_cm-1": [204, 204, 204, 217, 217, 217, 291, 291, 291], "frequencies_at_zone_boundary_cm-1": {"R": [128, 128, 132, 132, 132, 161, 161, 161, 291, 302, 302, 302], "M": [143, 148, 148, 155, 196, 213, 216, 216, 254, 254, 271, 271], "X": [150, 150, 153, 153, 208, 223, 224, 225, 242, 242, 261, 261]}, "dispersion_cm-1": {"(ζ, 0, 0)": {"ζ = 0": [0, 0, 0, 204, 204, 204, 217, 217, 217, 291, 291, 291], "ζ = 1/8*": [45, 45, 64, 203, 203, 204, 217, 217, 217, 288, 288, 289], "ζ = 1/4*": [85, 85, 124, 196, 196, 206, 219, 223, 223, 279, 280, 280], "ζ = 3/8*": [120, 120, 177, 177, 179, 207, 222, 234, 234, 258, 269, 269], "ζ = 1/2": [150, 150, 153, 153, 208, 223, 224, 225, 242, 242, 261, 261]}, "(ζ, ζ, 0)": {"ζ = 0": [0, 0, 0, 204, 204, 204, 217, 217, 217, 291, 291, 291], "ζ = 1/8*": [41, 63, 100, 200, 204, 205, 214, 217, 223, 284, 285, 287], "ζ = 1/4": [79, 122, 182, 187, 193, 204, 205, 217, 243, 267, 268, 277], "ζ = 3/8*": [115, 164, 165, 171, 181, 203, 216, 235, 243, 255, 263, 271], "ζ = 1/2": [143, 148, 148, 155, 196, 213, 216, 216, 254, 254, 271, 271]}, "(ζ, ζ, ζ)": {"ζ = 0": [0, 0, 0, 204, 204, 204, 217, 217, 217, 291, 291, 291], "ζ = 1/8*": [59, 59, 126, 198, 198, 211, 212, 222, 222, 279, 285, 285], "ζ = 1/4*": [103, 103, 175, 175, 196, 211, 215, 215, 226, 263, 280, 280], "ζ = 3/8*": [128, 128, 145, 145, 162, 174, 177, 177, 278, 287, 294, 294], "ζ = 1/2": [128, 128, 132, 132, 132, 161, 161, 161, 291, 302, 302, 302]}}, "density_of_states": {"bin_width_cm-1": 20, "percent_of_modes": [0, 0, 0, 1, 2, 3, 7, 9, 11, 14, 13, 9, 8, 16, 7, 0]}, "mean_frequency_cm-1": 204, "mean_frequency_by_element_cm-1": {"Ni": 204, "Cu": 204}, "debye_temperature_of_the_mean_frequency_K": 391, "widest_gap_cm-1": 0, "zero_point_energy_meV_per_atom": 37.9, "vibrational_free_energy_meV_per_atom": {"50 K": 38, "100 K": 36, "200 K": 22, "298 K": -1, "600 K": -116, "1000 K": -328}, "vibrational_entropy_J_per_K_mol_atoms": {"50 K": 1.2, "100 K": 6.8, "200 K": 18.8, "298 K": 27.5, "600 K": 44.2, "1000 K": 56.8}, "isochoric_heat_capacity_J_per_K_mol_atoms": {"50 K": 3.7, "100 K": 13.0, "200 K": 20.8, "298 K": 22.9, "600 K": 24.4, "1000 K": 24.8}, "isochoric_specific_heat_at_298_K_J_per_g_K": 0.383, "mean_on_site_force_constant_N_per_m": {"Ni": 153, "Cu": 170}, "rms_displacement_along_one_axis_at_298_K_Å": {"Ni": 0.067, "Cu": 0.066}, "rms_displacement_along_one_axis_at_0_K_Å": {"Ni": 0.04, "Cu": 0.038}}, "ground_state": {"method": "r²SCAN", "program": "dft", "energy_above_hull_meV_per_atom": 54, "magnetic_order": "ferromagnetic"}, "notes_on_the_results": {"notes": ["The zone's boundary is listed only where a wave doubles the cell. The softest mode there has 100% of its kinetic energy on Ni. Ni moves furthest.", "The spectrum has no gap wider than 6 cm⁻¹.", "The forces are those of its calculated ferromagnetic order at 0 K.", "The remaining notes are on the crystal's structure and ground state.", "Another structure of this formula, one from Alexandria in space group R-3m, lies 28 meV per atom below the crystal."]}, "run_times": {"this_property": ["r²SCAN single point (4 atoms, 3,456 k-points, spin-polarised): 14 s on 4 vCPUs (AMD EPYC).", "r²SCAN single point, 10 runs (spin-polarised): from 43 s (4 atoms, 3,456 k-points) to 11 min (16 atoms, 864 k-points) on 16 vCPUs, summing to 30 min.", "phonopy, phonon spectrum and thermal properties from given force constants (4 atoms): 2 s on 4 vCPUs (AMD EPYC).", "phonopy, phonon density of states from given force constants (4 atoms): 2 s on 4 vCPUs (AMD EPYC).", "phonopy, phonon dispersion from given force constants (4 atoms): 2 s on 4 vCPUs (AMD EPYC).", "Together these used 8.1 vCPU-hours."]}}